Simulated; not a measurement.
{"formula": "SnP2Se6", "space_group": "R3", "property": "relaxed structure and formation energy", "method": {"name": "r²SCAN+rVV10", "program": "dft", "known_error": "On layered crystals in our tests, it missed measured formation enthalpies by 0.08 eV per atom and volumes by 1.9% on average. Its competing phases and elements may have used any of our builds. Put on one zero, their energies agreed within 0.13 meV per atom in nine of ten, but about one magnetic run in fifty ended in another state."}, "notes": ["A learned potential took the relaxation's first steps, and DFT finished it. No distortion of lower symmetry was looked for, except any that an order of spins or orbitals brings, so the crystal may be unstable against one.", "The values with spin–orbit coupling rest on a further run, with no atom moved. All the others leave it out.", "The hull is built from a list of measured and predicted phases of these elements, in the same method. Most of those were relaxed by a learned potential and then loosely by DFT, which in a few left the potential's cell as it was.", "A label such as P1 counts that element's sites, in the structure's order.", "Our list of phases has no other structure of this formula, so none was compared."], "caution": "Some of these results are doubtful; see the notes after them.", "structure": {"cell": {"a": 6.359, "c": 20.079}, "sites": [["Sn", "3a", 0, 0, 0], ["P", "3a", 0, 0, 0.2758], ["P", "3a", 0, 0, 0.3876], ["Se", "9b", 0.0018, 0.6614, 0.5796], ["Se", "9b", 0.0036, 0.3362, 0.0852]], "relaxed_in": "r²SCAN+rVV10", "before_relaxation": {"source": "a calculated one, made by putting other elements into a structure from the Materials Project or the Crystallography Open Database and relaxing it with the learned potential PET-OMat", "space_group": "R3", "cell": {"a": 6.484, "c": 21.652}, "sites": [["Sn", "3a", 0, 0, 0], ["P", "3a", 0, 0, 0.2805], ["P", "3a", 0, 0, 0.3851], ["Se", "9b", 0, 0.6533, 0.585], ["Se", "9b", 0.013, 0.3348, 0.0811]]}}, "values": {"formation_energy_eV_per_atom": -0.235, "energy_above_hull_meV_per_atom": 0, "cohesive_energy_eV_per_atom": 3.21, "band_gap_eV": 0.9, "gap_is_direct": false, "least_direct_gap_eV": 1.13, "density_g_per_cm3": 4.64, "volume_Å3_per_atom": 26.04, "magnetic_order": "none", "formation_energy_with_spin_orbit_eV_per_atom": -0.233, "band_gap_with_spin_orbit_eV": 0.88, "least_direct_gap_with_spin_orbit_eV": 1.05, "dimensions_of_bonding": 2, "is_polar": true, "nearest_neighbours_Å": {"P–Se": 2.19, "Sn–Se": 2.73}, "neighbours": {"Sn": "6 Se at 2.73 Å [SnSe₆ octahedron, angles 83 to 97°]", "P1": "3 Se at 2.19 Å and 1 P at 2.24 Å", "P2": "3 Se at 2.19 Å and 1 P at 2.24 Å", "Se1": "1 P at 2.19 Å and 1 Sn at 2.73 Å (P–Se–Sn 102°)", "Se2": "1 P at 2.19 Å and 1 Sn at 2.73 Å (P–Se–Sn 102°)"}, "lowest_mixture_of_other_formulas": [{"formula": "P2Se3", "space_group": "P2_1/c", "share_of_atoms": 0.417, "formation_energy_eV_per_atom": -0.069, "structure_is_by_analogy": true}, {"formula": "SnSe2", "space_group": "P-3m1", "share_of_atoms": 0.333, "formation_energy_eV_per_atom": -0.443, "structure_is_from": "the Materials Project"}, {"formula": "P2Se7", "space_group": "P-1", "share_of_atoms": 0.25, "formation_energy_eV_per_atom": -0.041, "structure_is_by_analogy": true}], "energy_above_that_mixture_meV_per_atom": -49}, "notes_on_the_results": {"notes": ["Through its 6 Se, Sn shares corners with 6 P. Through its 3 Se, each P shares corners with 3 Sn.", "The strongest bonds, judged by their lengths, form layers, and the shortest contact between those is Se–Se at 3.86 Å.", "The formation energy is relative to grey Sn, black P (measured enthalpies usually start from red P or else from white P, which lies higher) and trigonal Se.", "No moments survive from a start with parallel spins.", "The band gap is indirect, from a point near k = (0.33, 0.33, 0.5) to Γ. The least direct gap lies at Γ. Here k is in the reciprocal axes of the conventional cell.", "At its size, the gap in r²SCAN+rVV10 is typically 20 to 40% too narrow, by our tests, and can be under half the real one."]}, "run_times": {"relaxation_and_ground_state": ["r²SCAN+rVV10 single point, 2 runs (9 atoms): 14 s (4×4×4 k-mesh) and 15 s (50 k-points, spin-polarised) on 4 vCPUs (AMD EPYC).", "r²SCAN+rVV10 relaxation, 2 runs (9 atoms): 9 s (196 k-points, 2 steps) and 13 s (81 k-points, 8 steps) on 16 vCPUs (AMD EPYC).", "r²SCAN+rVV10 single point with band energies (9 atoms, 100 k-points, bands at 113 k-points): 13 s on 16 vCPUs (AMD EPYC).", "r²SCAN+rVV10 single point with band energies (9 atoms, 100 k-points, bands at 19 k-points): 14 s on 4 vCPUs (AMD EPYC).", "r²SCAN+rVV10+SOC single point with band energies (9 atoms, 4×4×4 k-mesh, bands at 11 k-points): 16 s on 16 vCPUs (AMD EPYC).", "Together these used 16 vCPU-minutes."]}}